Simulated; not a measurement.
{"formula": "Y3Pd2Pt", "space_group": "P2_1/m", "property": "optical response and colour of a metal", "method": {"name": "r²SCAN", "program": "dft", "known_error": "In our tests on 21 metals, its reflectance near 633 nm missed the measured one by 4 percentage points in the median, but by 19 to 28 in copper, TiN and AuAl₂, and in an earlier test by 38 in VN."}, "notes": ["The spectrum is that of independent particles, without local fields or spin–orbit coupling. The free electrons' damping isn't calculated, but taken as 0.1 eV. The transitions between bands are smeared by 0.1 eV, and their lifetimes, which would smooth peaks and dips, are left out.", "A reflectance is a flat surface's at normal incidence, and the colour is that of its mirror reflection in daylight. They and ε are means over polarisations. The film is free-standing and has that mean ε, and the sunlight is AM1.5G. The sphere is far smaller than the wavelength, and a value for a range is a mean over photon energy.", "The lowest plasmon is taken as the first energy at which ε₁ rises through zero with an ε₂ under 2, or under 5 if that zero is sharp. The strongest peak of energy loss can lie far higher. Over 8 eV ε₁ often grazes zero, so the plasmon can be many eV wide, and another zero could have counted. Its energy hasn't been tested against measurement."], "values": {"unscreened_plasma_energy_of_free_electrons_eV": 3.41, "least_unscreened_plasma_energy_over_polarisations_eV": 2.77, "polarisation_of_plasmon_and_onset": "in the direction in which the crystal conducts best", "lowest_plasmon_eV": 11.54, "interband_onset_eV": null, "reflectance_percent": {"450 nm": 45, "550 nm": 48, "633 nm": 50, "650 nm": 50}, "permittivity_at_633_nm": {"ε1": -1.5, "ε2": 15}, "interband_ε2": {"0.5 eV": 64, "0.75 eV": 43, "1 eV": 31, "1.25 eV": 24, "1.5 eV": 17, "2 eV": 14, "3 eV": 10, "5 eV": 7.0}, "plasmonic_quality_−ε1/ε2_at_633_nm": 0.1, "colour_CIELAB": {"L*": 75, "a*": 2, "b*": 3, "C*": 4}, "sunlight_absorbed_by_an_opaque_piece_percent": 44, "daylight_through_a_10_nm_film_percent": 33, "width_of_hyperbolic_range_eV": 0.0, "absorption_of_a_small_sphere_in_water_um2_per_um3": {"400 to 700 nm": 20, "700 to 1350 nm": 7.1}, "mean_interband_ε2_from_800_to_2500_nm": 33}, "structure": {"cell": {"a": 5.546, "b": 4.547, "c": 10.626, "beta": 96.74}, "sites": [["Y", "2e", 0.0982, 0.25, 0.2865], ["Y", "2e", 0.2428, 0.25, 0.9578], ["Y", "2e", 0.3867, 0.25, 0.6221], ["Pd", "2e", 0.5897, 0.25, 0.1979], ["Pd", "2e", 0.8547, 0.25, 0.5243], ["Pt", "2e", 0.7306, 0.25, 0.8602]], "relaxed_in": "r²SCAN", "starting_structure": "a guess, made by putting other elements into another crystal's structure, and relaxing or resizing it with learned potentials"}, "ground_state": {"method": "r²SCAN", "program": "dft", "energy_above_hull_meV_per_atom": 0, "magnetic_order": "none"}, "notes_on_the_results": {"notes": ["The free electrons' plasma energy is 3.41 eV (4.0 along b, 3.4 at 8° from c and 2.8 nearly perpendicular to the bc plane). The plasmon is given for light polarised in the direction in which the crystal conducts best. That polarisation's ε₁ first rises through zero at 2.25 eV, but with an ε₂ of 9.5 that is too damped to count as a plasmon. The lowest zero that is sharp, or has little loss, is the plasmon at 11.54 eV.", "For light polarised in the direction in which the crystal conducts best, the ε₂ of the transitions between bands is already over 1 at 0.3 eV, the lowest energy that is looked at, so no onset is given. A clear window, in which it stays under 1 just above the plasmon, is looked for only where the plasmon lies under 5 eV.", "At 633 nm, by axis, ε is −4.8 + 18i along c, −0.82 + 11i along b and 1.1 + 15i perpendicular to the bc plane. Depending on the polarisation, the reflectance runs from 45 to 58%, a contrast of 12 points by the unrounded values.", "The absorption of a small sphere of it in water has no strong, clear peak between 0.5 and 5 eV, but rises to 69 μm² per μm³ by 5 eV. The sphere's plasmon needs ε₁ near −3.5 and a small ε₂.", "From 1.86 eV to 4.67 eV, ε₁ is negative for one polarisation and positive for another, and that is the widest of several such stretches. But to count as hyperbolic it has to be larger in size than ε₂ in both, and no such range is 0.05 eV wide. Within that stretch it comes nearest at 2.96 eV, where ε is −2.3 + 10i at 3° from c and 3.0 + 9.5i along b."]}, "run_times": {"this_property": ["r²SCAN single point with independent-particle optics (12 atoms, 224 k-points, 112-point k-mesh for the optics, 226 bands, k·p interpolation between the k-points): 86 s on 16 vCPUs (AMD EPYC)."]}}